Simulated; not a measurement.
{"series": "recombinative desorption, as the site's atoms change (reaction: Br* + H* → HBr(g); crystal: Si; face: (001)-2×1 with rebonded SB steps; cover of the other sites: H; site: the two atoms of the upper terrace's last dimer)", "what_changes": "the site's atoms", "about": "These values are gathered from the members' own records, and the series may have further members that aren't given here. A pair of members is compared in the methods that have both. The methods disagree on it if two put it in opposite orders, each by more than any stated margin, and it's otherwise too close to tell if one is within that margin. Signs are counted likewise. A percentage is null where the mean size is within the margin. Agreement between methods doesn't show that they're right.", "quantities": [{"quantity": "the barrier from the lowest earlier minimum on the surface to the saddle, in eV", "methods_and_checks": ["Plane-wave PAW DFT on slabs in the DFT code, with no zero-point terms. A learned potential proposed the structures, r²SCAN+rVV10 converged them, and any other method is a single point on those. This sort of step missed our check against measurements. Against 6 measured barriers to the desorption of H₂ from Si, Ge and diamond, and of HCl and HBr from Ge, with zero-point terms added and the lowest of our mechanisms for each, r²SCAN+rVV10 was off by 0.33 eV on average (15% of their mean size), and too high in 4. On the same structures the error was 0.34 eV (15%) in HSE06-D3(BJ), 0.43 eV (19%) in rev-vdW-DF2, 0.49 eV (21%) in RPBE. Of 8 differences over 0.3 eV between those cases, r²SCAN+rVV10 had the right sign in 8, and was off by 0.63 eV (39%) on average. Most of the references rest on desorption peaks with an assumed prefactor, and are uncertain by about 15%. The largest misses, on diamond, are each for one mechanism. RPBE has no dispersion term, so can put a state that dispersion binds, as it does a large adsorbed molecule, far too high. The methods' agreement is therefore also counted without it. A value “on a cluster” is a hybrid's on the slab, corrected to the named method on a cluster that is cut from it, and so isn't independent of that hybrid's."], "members": [{"member": "at the two atoms of the upper terrace's last dimer (Ge–Br and Ge–H)", "note": "Its own record lists a doubt. Its saddle is very loose, or another motion's.", "r²SCAN+rVV10": 2.07, "CCSD(T) on a cluster": 2.03, "HSE06-D3(BJ)": 2.02, "rev-vdW-DF2": 1.74, "RPBE": 1.73, "ωB97M-V on a cluster": 2.07}, {"member": "at the two atoms of the upper terrace's last dimer (Si–Br and Ge–H)", "note": "The path rises with no saddle."}, {"member": "at the two atoms of the upper terrace's last dimer (Si–Br and Si–H)", "note": "Its own record lists a doubt. In one of its states a bare dimer is flat, and the methods disagree on what that costs.", "r²SCAN+rVV10": 2.71, "CCSD(T) on a cluster": 2.91, "HSE06-D3(BJ)": 2.69, "rev-vdW-DF2": 2.47, "RPBE": 2.49, "ωB97M-V on a cluster": 3.0}], "agreement": {"margin": 0.03, "all methods but CCSD(T) on a cluster and RPBE and ωB97M-V on a cluster": {"on_each_member's_sign": {"agree": 2, "disagree": 0}, "on_each_pair's_order": {"agree": 1, "disagree": 0}}, "all methods": {"on_each_member's_sign": {"agree": 2, "disagree": 0}, "on_each_pair's_order": {"agree": 1, "disagree": 0}}, "HSE06-D3(BJ) against r²SCAN+rVV10": {"on_each_member's_sign": {"agree": 2, "disagree": 0}, "on_each_pair's_order": {"agree": 1, "disagree": 0}, "mean_difference": -0.035, "mean_absolute_difference_as_percent_of_the_mean_size": 1.5, "mean_absolute_difference_in_changes_between_members_as_percent_of_their_mean_size": 4.7}, "rev-vdW-DF2 against r²SCAN+rVV10": {"on_each_member's_sign": {"agree": 2, "disagree": 0}, "on_each_pair's_order": {"agree": 1, "disagree": 0}, "mean_difference": -0.285, "mean_absolute_difference_as_percent_of_the_mean_size": 11.9, "mean_absolute_difference_in_changes_between_members_as_percent_of_their_mean_size": 14.1}, "CCSD(T) on a cluster against r²SCAN+rVV10": {"on_each_member's_sign": {"agree": 2, "disagree": 0}, "on_each_pair's_order": {"agree": 1, "disagree": 0}, "mean_difference": 0.08, "mean_absolute_difference_as_percent_of_the_mean_size": 5.0, "mean_absolute_difference_in_changes_between_members_as_percent_of_their_mean_size": 37.5}, "RPBE against r²SCAN+rVV10": {"on_each_member's_sign": {"agree": 2, "disagree": 0}, "on_each_pair's_order": {"agree": 1, "disagree": 0}, "mean_difference": -0.28, "mean_absolute_difference_as_percent_of_the_mean_size": 11.7, "mean_absolute_difference_in_changes_between_members_as_percent_of_their_mean_size": 18.8}, "ωB97M-V on a cluster against r²SCAN+rVV10": {"on_each_member's_sign": {"agree": 2, "disagree": 0}, "on_each_pair's_order": {"agree": 1, "disagree": 0}, "mean_difference": 0.145, "mean_absolute_difference_as_percent_of_the_mean_size": 6.1, "mean_absolute_difference_in_changes_between_members_as_percent_of_their_mean_size": 45.3}}}, {"quantity": "the largest rise on the whole way from the reactants to the products, any desorption included, in eV", "methods_and_checks": ["Plane-wave PAW DFT on slabs in the DFT code, with no zero-point terms. A learned potential proposed the structures, r²SCAN+rVV10 converged them, and any other method is a single point on those. This sort of step missed our check against measurements. Against 6 measured barriers to the desorption of H₂ from Si, Ge and diamond, and of HCl and HBr from Ge, with zero-point terms added and the lowest of our mechanisms for each, r²SCAN+rVV10 was off by 0.33 eV on average (15% of their mean size), and too high in 4. On the same structures the error was 0.34 eV (15%) in HSE06-D3(BJ), 0.43 eV (19%) in rev-vdW-DF2, 0.49 eV (21%) in RPBE. Of 8 differences over 0.3 eV between those cases, r²SCAN+rVV10 had the right sign in 8, and was off by 0.63 eV (39%) on average. Most of the references rest on desorption peaks with an assumed prefactor, and are uncertain by about 15%. The largest misses, on diamond, are each for one mechanism. RPBE has no dispersion term, so can put a state that dispersion binds, as it does a large adsorbed molecule, far too high. The methods' agreement is therefore also counted without it. A value “on a cluster” is a hybrid's on the slab, corrected to the named method on a cluster that is cut from it, and so isn't independent of that hybrid's."], "members": [{"member": "at the two atoms of the upper terrace's last dimer (Ge–Br and Ge–H)", "note": "Its own record lists a doubt.", "r²SCAN+rVV10": 2.35, "CCSD(T) on a cluster": 2.29, "HSE06-D3(BJ)": 2.36, "rev-vdW-DF2": 2.02, "RPBE": 1.73, "ωB97M-V on a cluster": 2.43}, {"member": "at the two atoms of the upper terrace's last dimer (Si–Br and Ge–H)", "note": "No saddle was found. Its own record lists a doubt.", "r²SCAN+rVV10": 2.71, "CCSD(T) on a cluster": 2.67, "HSE06-D3(BJ)": 2.72, "rev-vdW-DF2": 2.4, "RPBE": 2.1, "ωB97M-V on a cluster": 2.82}, {"member": "at the two atoms of the upper terrace's last dimer (Si–Br and Si–H)", "note": "Its own record lists a doubt. In one of its states a bare dimer is flat, and the methods disagree on what that costs.", "r²SCAN+rVV10": 3.0, "HSE06-D3(BJ)": 3.01, "rev-vdW-DF2": 2.8, "RPBE": 2.55}], "agreement": {"margin": 0.03, "all methods but CCSD(T) on a cluster and RPBE and ωB97M-V on a cluster": {"on_each_member's_sign": {"agree": 3, "disagree": 0}, "on_each_pair's_order": {"agree": 3, "disagree": 0}}, "all methods": {"on_each_member's_sign": {"agree": 3, "disagree": 0}, "on_each_pair's_order": {"agree": 3, "disagree": 0}}, "HSE06-D3(BJ) against r²SCAN+rVV10": {"on_each_member's_sign": {"agree": 3, "disagree": 0}, "on_each_pair's_order": {"agree": 3, "disagree": 0}, "mean_difference": 0.01, "mean_absolute_difference_as_percent_of_the_mean_size": 0.4, "mean_absolute_difference_in_changes_between_members_as_percent_of_their_mean_size": 0.0}, "rev-vdW-DF2 against r²SCAN+rVV10": {"on_each_member's_sign": {"agree": 3, "disagree": 0}, "on_each_pair's_order": {"agree": 3, "disagree": 0}, "mean_difference": -0.28, "mean_absolute_difference_as_percent_of_the_mean_size": 10.4, "mean_absolute_difference_in_changes_between_members_as_percent_of_their_mean_size": 20.0}, "RPBE against r²SCAN+rVV10": {"on_each_member's_sign": {"agree": 3, "disagree": 0}, "on_each_pair's_order": {"agree": 3, "disagree": 0}, "mean_difference": -0.56, "mean_absolute_difference_as_percent_of_the_mean_size": 20.8, "mean_absolute_difference_in_changes_between_members_as_percent_of_their_mean_size": 26.2}, "CCSD(T) on a cluster against r²SCAN+rVV10": {"on_each_member's_sign": {"agree": 2, "disagree": 0}, "on_each_pair's_order": {"agree": 1, "disagree": 0}, "mean_difference": -0.05, "mean_absolute_difference_as_percent_of_the_mean_size": 2.0, "mean_absolute_difference_in_changes_between_members_as_percent_of_their_mean_size": 5.6}, "ωB97M-V on a cluster against r²SCAN+rVV10": {"on_each_member's_sign": {"agree": 2, "disagree": 0}, "on_each_pair's_order": {"agree": 1, "disagree": 0}, "mean_difference": 0.095, "mean_absolute_difference_as_percent_of_the_mean_size": 3.8, "mean_absolute_difference_in_changes_between_members_as_percent_of_their_mean_size": 8.3}}}, {"quantity": "the reaction energy, in eV", "methods_and_checks": ["Plane-wave PAW DFT on slabs in the DFT code, with no zero-point terms. A learned potential proposed the structures, r²SCAN+rVV10 converged them, and any other method is a single point on those. This sort of step missed our check against measurements. Against 6 measured barriers to the desorption of H₂ from Si, Ge and diamond, and of HCl and HBr from Ge, with zero-point terms added and the lowest of our mechanisms for each, r²SCAN+rVV10 was off by 0.33 eV on average (15% of their mean size), and too high in 4. On the same structures the error was 0.34 eV (15%) in HSE06-D3(BJ), 0.43 eV (19%) in rev-vdW-DF2, 0.49 eV (21%) in RPBE. Of 8 differences over 0.3 eV between those cases, r²SCAN+rVV10 had the right sign in 8, and was off by 0.63 eV (39%) on average. Most of the references rest on desorption peaks with an assumed prefactor, and are uncertain by about 15%. The largest misses, on diamond, are each for one mechanism. RPBE has no dispersion term, so can put a state that dispersion binds, as it does a large adsorbed molecule, far too high. The methods' agreement is therefore also counted without it. A value “on a cluster” is a hybrid's on the slab, corrected to the named method on a cluster that is cut from it, and so isn't independent of that hybrid's."], "members": [{"member": "at the two atoms of the upper terrace's last dimer (Ge–Br and Ge–H)", "note": "Its own record lists a doubt.", "r²SCAN+rVV10": 2.35, "CCSD(T) on a cluster": 2.29, "HSE06-D3(BJ)": 2.36, "rev-vdW-DF2": 2.02, "RPBE": 1.73, "ωB97M-V on a cluster": 2.43}, {"member": "at the two atoms of the upper terrace's last dimer (Si–Br and Ge–H)", "note": "Its own record lists a doubt.", "r²SCAN+rVV10": 2.71, "CCSD(T) on a cluster": 2.67, "HSE06-D3(BJ)": 2.72, "rev-vdW-DF2": 2.4, "RPBE": 2.1, "ωB97M-V on a cluster": 2.82}, {"member": "at the two atoms of the upper terrace's last dimer (Si–Br and Si–H)", "note": "Its own record lists a doubt. In one of its states a bare dimer is flat, and the methods disagree on what that costs.", "r²SCAN+rVV10": 3.0, "HSE06-D3(BJ)": 3.01, "rev-vdW-DF2": 2.8, "RPBE": 2.55}], "agreement": {"margin": 0.03, "all methods but CCSD(T) on a cluster and RPBE and ωB97M-V on a cluster": {"on_each_member's_sign": {"agree": 3, "disagree": 0}, "on_each_pair's_order": {"agree": 3, "disagree": 0}}, "all methods": {"on_each_member's_sign": {"agree": 3, "disagree": 0}, "on_each_pair's_order": {"agree": 3, "disagree": 0}}, "HSE06-D3(BJ) against r²SCAN+rVV10": {"on_each_member's_sign": {"agree": 3, "disagree": 0}, "on_each_pair's_order": {"agree": 3, "disagree": 0}, "mean_difference": 0.01, "mean_absolute_difference_as_percent_of_the_mean_size": 0.4, "mean_absolute_difference_in_changes_between_members_as_percent_of_their_mean_size": 0.0}, "rev-vdW-DF2 against r²SCAN+rVV10": {"on_each_member's_sign": {"agree": 3, "disagree": 0}, "on_each_pair's_order": {"agree": 3, "disagree": 0}, "mean_difference": -0.28, "mean_absolute_difference_as_percent_of_the_mean_size": 10.4, "mean_absolute_difference_in_changes_between_members_as_percent_of_their_mean_size": 20.0}, "RPBE against r²SCAN+rVV10": {"on_each_member's_sign": {"agree": 3, "disagree": 0}, "on_each_pair's_order": {"agree": 3, "disagree": 0}, "mean_difference": -0.56, "mean_absolute_difference_as_percent_of_the_mean_size": 20.8, "mean_absolute_difference_in_changes_between_members_as_percent_of_their_mean_size": 26.2}, "CCSD(T) on a cluster against r²SCAN+rVV10": {"on_each_member's_sign": {"agree": 2, "disagree": 0}, "on_each_pair's_order": {"agree": 1, "disagree": 0}, "mean_difference": -0.05, "mean_absolute_difference_as_percent_of_the_mean_size": 2.0, "mean_absolute_difference_in_changes_between_members_as_percent_of_their_mean_size": 5.6}, "ωB97M-V on a cluster against r²SCAN+rVV10": {"on_each_member's_sign": {"agree": 2, "disagree": 0}, "on_each_pair's_order": {"agree": 1, "disagree": 0}, "mean_difference": 0.095, "mean_absolute_difference_as_percent_of_the_mean_size": 3.8, "mean_absolute_difference_in_changes_between_members_as_percent_of_their_mean_size": 8.3}}}]}